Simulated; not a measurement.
{"property": "binding energies and charge levels of a defect pair", "host": "crystalline InGaZnO₄, with Ga and Zn ordered in rows", "formula": "InGaZnO4", "space_group": "P2/m", "defect": "Hf on a site of In next to an interstitial F", "symbol": "Hf_In–F_i", "method": "The defects' values and the gaps are calculated by DFT, and not measured. The main ones are the hybrid HSE06's, with PBE0's and r²SCAN's beside them where those were obtained. The program is the DFT code, a plane-wave PAW code, at 420 eV, with one mean-value k-point in each supercell. In every functional the cell is held at r²SCAN's lattice, and the host's sites and the distances between them are r²SCAN's. At each charge r²SCAN relaxed many starts in the small cell (sites, bonds made or broken, spins and random moves), and the best of those in the main cell. HSE06 then relaxed the best few at the charges that might be stable, with further starts where a carrier might settle on one atom. PBE0, whose gap is wider, relaxed HSE06's lowest states again. Charged cells have Kumagai and Oba's correction (Phys. Rev. B 89, 195205), by our own code, with the static permittivity. Band edges are the perfect crystal's in the same functional, a hybrid's from a coarse mesh plus r²SCAN's change to a fine one, and they aren't shifted to the measured gap. As a check of the size, r²SCAN's lowest structures were relaxed again in the large cell. There is no spin–orbit coupling, dispersion term or vibrational energy. Each run's spin is collinear and fixed. Open shells with no net spin were tried only on dangling bonds in a covalent crystal, or where some moments had turned over by themselves. Holes on separate anions were mostly tried only with parallel spins, so their net spin is undecided.", "known_error": "Against 60 measured levels of pairs, most of them in Si and none a deep one in an oxide, this method's HSE06 missed by 0.09 eV on average and by at most 0.42, so close levels or spins may be in the wrong order, and 14 of the 60 came out metastable or at or beyond a band's edge. Against 18 measured binding energies HSE06 missed by 0.21 eV on average and by at most 0.74, nearly always binding too strongly. Other functionals' values weren't checked against measurements. Levels in wide-gap oxides and nitrides are probably less sure, since they move with the share of exact exchange. The large cell moved about 95% of r²SCAN's levels and bindings by 0.09 eV or less, though it tends to move a layered host's further. Searching 61 defects again, with three times the random moves, found a lower state in HSE06 for 5 of them, by 0.2 to 0.5 eV, and at 7 of 183 stable charges.", "definitions": "The two parts are nearest neighbours of their kinds of site, and an interstitial lies beside its partner or on an atom beside it. A binding energy is the separate parts' energy less the pair's, so it's positive where they attract. At a fixed charge the parts share it in the cheapest way that their counted states allow, which may leave a hole (h⁺) or an electron (e⁻) to the crystal. At a given Fermi level each has its own stable charge, and electrons come and go at that level. A neutral defect is the lowest of its neutral state and its charged ones with their carriers given to the crystal, at the band's edge or self-trapped. Each charge has the lowest sites, shape and spin that were found for it, so a level may join states on unlike sites. Levels are thermodynamic. Stable charges, structures and unlabelled values are HSE06's. A level at or just beyond an edge is of a localised state, and may lie inside the real gap, above all where HSE06's is too narrow. Another functional's values are for the same charges, from its own valence band, and may lie outside its own gap. They're left out where no such state was obtained in it, or its lowest isn't counted. A state isn't counted if a carrier has over 30% of its weight spread on the far half of the atoms, so shallow, hydrogen-like levels are missing, and such a donor or acceptor shows as charged across the gap. Nor is one in which the host breaks down at an extreme charge, by joining its anions with more holes than the parts bring or by further atoms leaving their sites, though most that have a milder charge's shape do count, as do most pairs with v_O at +2. Such states weren't searched in full. A state's energy is its cell's less the perfect cell's, with its electrons exchanged at the valence band's top and no reservoir for its atoms. Its nearest atoms are in Å from its middle. An atom's moment is the spin in its share of the cell, which can be a neighbour's dangling bond's. A small v is a vacancy.", "notes_with_values_in_HSE06_unless_they_name_another_method": ["Some of these results are doubtful; see the notes after them."], "band_gap_eV": {"HSE06": 2.98, "PBE0": 3.68, "r2SCAN": 1.78}, "binding_energies": {"at_fixed_charge": [{"reaction": "Hf_In(+1) + F_i(+1) → Hf_In–F_i(+2)", "binding_eV": {"HSE06": 0.01, "PBE0": 0.01}}, {"reaction": "Hf_In(+1) + F_i(0) → Hf_In–F_i(+1)", "binding_eV": {"HSE06": 0.19, "PBE0": 0.19}}, {"reaction": "Hf_In(+1) + F_i(-1) → Hf_In–F_i(0)", "binding_eV": {"HSE06": 0.34, "PBE0": 0.35, "r2SCAN": 0.36, "r2SCAN_in_the_large_cell": 0.33}}], "by_fermi_level_in_HSE06": [{"fermi_level": "the valence band's top", "reaction": "Hf_In(+1) + F_i(+2) + e⁻ → Hf_In–F_i(+2)", "binding_eV": {"HSE06": -0.03}}, {"fermi_level": "mid-gap", "reaction": "Hf_In(+1) + F_i(-1) → Hf_In–F_i(0)", "binding_eV": {"HSE06": 0.34}}, {"fermi_level": "the conduction band's bottom", "reaction": "Hf_In(+1) + F_i(-1) → Hf_In–F_i(0)", "binding_eV": {"HSE06": 0.34}}], "between_neutral_defects_in_HSE06": {"binding_eV": {"HSE06": 2.42}, "with_their_carriers_in_the_crystal": ["Hf_In(+1)"]}}, "stable_charges_in_HSE06": [2, 1, 0], "charge_transition_levels": [{"transition": "(+2/+1)", "above_valence_band_eV": {"HSE06": 0.24, "PBE0": 0.62}, "below_conduction_band_in_HSE06_eV": 2.74}, {"transition": "(+1/0)", "above_valence_band_eV": {"HSE06": 0.75, "PBE0": 1.13}, "below_conduction_band_in_HSE06_eV": 2.23}], "parts_alone": {"Hf_In": {"stable_charges_in_HSE06": [1], "charge_transition_levels": []}, "F_i": {"stable_charges_in_HSE06": [2, 1, 0, -1], "charge_transition_levels": [{"transition": "(+2/+1)", "above_valence_band_eV": {"HSE06": 0.04, "PBE0": 0.41, "r2SCAN": -0.39}, "below_conduction_band_in_HSE06_eV": 2.95}, {"transition": "(+1/0)", "above_valence_band_eV": {"HSE06": 0.42, "PBE0": 0.8, "r2SCAN": -0.15}, "below_conduction_band_in_HSE06_eV": 2.56}, {"transition": "(0/-1)", "above_valence_band_eV": {"HSE06": 0.9, "PBE0": 1.29, "r2SCAN": 0.2, "r2SCAN_in_the_large_cell": 0.2}, "below_conduction_band_in_HSE06_eV": 2.08}]}}, "states": [{"method": "HSE06", "charge": 2, "stable_for_fermi_levels_eV": [0.0, 0.24], "net_spin_μB": 0, "structure": "One F lies 0.87 Å from a 4-fold site of O, with 1 O at 1.43 Å and 1 Hf at 2.23 Å. One Hf lies 0.62 Å from a 6-fold site of In, with 6 O at 2.03 to 2.20 Å and 1 F at 2.23 Å. Those two atoms are 2.23 Å apart.", "energy_eV": {"HSE06": -10932.531}, "of_which_Kumagai_Oba_correction_eV": 0.755, "nearest_atoms": ["F -0.55 -0.34 -0.90", "Hf 0.55 0.34 0.90", "O -1.81 -1.03 -0.84", "O 2.23 1.31 1.50", "O -1.33 1.09 1.31", "O 0.26 -1.67 1.31", "O 0.44 2.00 -0.51", "O 1.94 -0.59 -0.51", "O 0.50 0.30 3.10", "Ga -1.36 -0.76 -3.15", "O 0.26 0.17 -3.16", "In -1.37 -2.78 0.50", "In -3.09 0.23 0.50", "Zn 1.94 -0.69 -2.54"], "next_state_found": {"method": "HSE06", "higher_by_eV": {"HSE06": 0.44}, "net_spin_μB": 0, "structure": "One F lies 0.86 Å from a 4-fold site of O, with 1 O at 1.43 Å and 1 In at 2.30 Å. One Hf lies 0.46 Å from a 6-fold site of In, with 7 O at 1.99 to 2.45 Å. Those two atoms are 2.93 Å apart. Of the host's other atoms, these have drawn apart: In–O from 2.17 to 3.12 Å."}}, {"method": "HSE06", "charge": 1, "stable_for_fermi_levels_eV": [0.24, 0.75], "net_spin_μB": 1, "structure": "One O lies between the sites, with 1 F at 1.98 Å, 1 Ga at 2.10 Å, 2 In at 2.19 Å and 5 O at 2.61 to 2.69 Å. One F lies between the sites, with 4 O at 1.98 to 2.55 Å, 1 Hf at 2.03 Å and 1 Ga at 2.30 Å. One Hf lies 0.52 Å from a 6-fold site of In, with 1 F at 2.03 Å and 6 O at 2.06 to 2.27 Å. A 4-fold site of O is empty, 1.00 Å from the O, 1.00 Å from the F and 2.66 Å from the Hf. Its largest moments, in μB, are 0.82 on O and 0.14 on F.", "energy_eV": {"HSE06": -10932.289}, "of_which_Kumagai_Oba_correction_eV": 0.273, "nearest_atoms": ["O -1.29 -0.78 -0.56", "F 0.38 0.27 -0.40", "Hf 1.37 0.79 1.29", "O 3.07 1.76 1.95", "O -0.50 1.57 1.77", "O 1.11 -1.23 1.76", "Ga -0.51 -0.30 -2.45", "In -0.52 -2.27 0.84", "In -2.19 0.66 0.83", "O 2.87 -0.15 -0.04", "O 1.32 2.56 -0.04", "O 1.33 0.76 3.56", "O 1.13 0.63 -2.68", "O -0.40 -2.19 -2.57", "O -2.16 -3.22 -0.21", "O -3.84 -0.29 -0.20", "O -2.09 0.74 -2.55", "O -2.15 -1.26 1.95", "Zn 1.20 2.52 -2.06", "Zn 2.80 -0.23 -2.05", "Zn -2.12 -3.15 -2.20", "Zn -3.78 -0.28 -2.19"], "next_state_found": {"method": "HSE06", "higher_by_eV": {"HSE06": 0.04}, "net_spin_μB": 1, "structure": "One O lies between the sites, with 1 F at 2.05 Å, 1 Zn at 2.09 Å, 2 In at 2.12 to 2.22 Å and 4 O at 2.48 to 2.69 Å. One Hf lies 0.48 Å from a 6-fold site of In, with 6 O at 2.02 to 2.30 Å and 1 F at 2.03 Å. One F lies 0.98 Å from a 4-fold site of O, with 1 Hf at 2.03 Å, 4 O at 2.05 to 2.56 Å, 1 Zn at 2.23 Å and 1 In at 2.53 Å. Its largest moments, in μB, are 0.82 on O and 0.11 on F."}}, {"method": "HSE06", "charge": 0, "stable_for_fermi_levels_eV": [0.75, 2.98], "net_spin_μB": 0, "structure": "One Hf lies 0.53 Å from a 6-fold site of In, with 7 O at 2.13 to 2.31 Å and 1 F at 2.20 Å. One F lies between the sites, with 1 Hf at 2.20 Å, 6 O at 2.27 to 2.55 Å, 2 Zn at 2.28 to 2.29 Å, 1 Ga at 2.32 Å and 2 In at 2.56 Å. Those two atoms are 2.20 Å apart.", "energy_eV": {"HSE06": -10931.538}, "of_which_Kumagai_Oba_correction_eV": 0, "nearest_atoms": ["Hf -0.79 -0.46 0.61", "F 0.79 0.46 -0.61", "O 0.88 -1.68 0.15", "O -1.01 1.61 0.14", "O -2.59 -1.49 0.03", "O -0.88 -2.24 2.01", "O -2.39 0.37 2.00", "Zn 0.84 -1.44 -1.88", "O 2.68 1.56 0.07", "Zn -0.83 1.46 -1.88", "O 0.73 0.43 2.08", "O -1.00 -0.57 -1.69", "Ga 2.48 1.44 -1.85", "O 2.59 -0.44 -2.16", "O 0.90 2.47 -2.16", "In 2.48 -0.47 1.07", "In 0.83 2.40 1.07"], "next_state_found": {"method": "HSE06", "higher_by_eV": {"HSE06": 0.02}, "net_spin_μB": 0, "structure": "One F lies between the sites, with 2 Zn at 2.17 Å, 1 Hf at 2.19 Å, 6 O at 2.22 to 2.58 Å, 1 Ga at 2.45 Å and 2 In at 2.70 to 2.71 Å. One Hf lies 0.31 Å from a 6-fold site of In, with 6 O at 2.13 to 2.20 Å and 1 F at 2.19 Å. Those two atoms are 2.19 Å apart."}}], "search": {"charges_tried": [-2, -1, 0, 1, 2], "r2SCAN_relaxations_in_the_small_cell": 311, "r2SCAN_relaxations_in_the_main_cell": 24, "HSE06_relaxations": 21}, "host_crystal": {"lattice": "relaxed in r²SCAN", "primitive_cell_Å": ["6.6339 0.0247 0.0277", "-1.6478 2.8541 0.0000", "1.6985 0.9806 8.6079"], "atoms_Å": ["Ga 1.6543 2.8578 0.0470", "In 1.6927 2.8800 5.5759", "Ga 0.0327 1.9216 2.4968", "O 1.6350 2.8467 2.2002", "O 0.0520 1.9327 0.3436", "O 6.6606 1.9428 4.4664", "O 5.0066 0.9878 6.7130", "Zn 1.6929 0.9774 8.5639", "In 5.0097 2.8923 5.5897", "Zn 3.3403 1.9285 2.5878", "O 5.0529 2.9173 2.3209", "O 3.2680 1.8868 0.2505", "O 3.3670 1.9440 4.5695", "O 1.6662 0.9620 6.5822"], "static_permittivity_in_r2SCAN_xx_yy_zz": [9.2, 9.1, 17.2], "supercells": {"small": {"atoms": 84, "nearest_image_Å": 9.9}, "main": {"atoms": 168, "nearest_image_Å": 13.2, "matrix": [[-2, -3, 1], [0, 3, -1], [-1, -3, -1]], "k_point": [0.147, 0.187, -0.292]}, "large": {"atoms": 336, "nearest_image_Å": 17.3}}}, "notes_on_the_results": {"notes_with_values_in_HSE06_unless_they_name_another_method": ["Hf_In–F_i(+2) is metastable: in r²SCAN the same atoms are 1.44 eV lower as another defect, which isn't counted and wasn't itself searched. There: One Hf lies 0.45 Å from a 6-fold site of In, with 6 O at 2.03 to 2.33 Å and 1 F at 2.15 Å. One F lies 0.49 Å from a 4-fold site of O, with 1 Hf at 2.15 Å, 1 Zn at 2.15 Å, 2 In at 2.37 to 2.55 Å and 5 O at 2.41 to 2.78 Å. One O lies 0.88 Å from a 4-fold site of O, with 1 O at 1.44 Å and 2 In at 2.10 to 2.13 Å. Of the host's other atoms, these have drawn together: In–O from 3.38 to 2.39 Å. Of the host's other atoms, these have drawn apart: O–In from 2.23 to 2.97 Å.", "Hf_In–F_i(+1) has more of the host's atoms off their sites than at 0, so its further carriers may be held by the rearranged host as much as by the defect.", "In r²SCAN, at some Fermi levels, the atoms of Hf_In–F_i are lower as another defect of charge +2, which isn't counted. There: One Hf lies 0.45 Å from a 6-fold site of In, with 6 O at 2.03 to 2.33 Å and 1 F at 2.15 Å. One F lies 0.49 Å from a 4-fold site of O, with 1 Hf at 2.15 Å, 1 Zn at 2.15 Å, 2 In at 2.37 to 2.55 Å and 5 O at 2.41 to 2.78 Å. One O lies 0.88 Å from a 4-fold site of O, with 1 O at 1.44 Å and 2 In at 2.10 to 2.13 Å. Of the host's other atoms, these have drawn together: In–O from 3.38 to 2.39 Å. Of the host's other atoms, these have drawn apart: O–In from 2.23 to 2.97 Å.", "F_i(+1) is metastable: in r²SCAN the same atoms are 1.12 eV lower as another defect, which isn't counted and wasn't itself searched. There: One F lies 0.48 Å from a 4-fold site of O, with 1 Ga at 1.89 Å, 2 Zn at 2.05 to 2.41 Å and 1 O at 2.33 Å. One O lies 0.90 Å from a 4-fold site of O, with 1 O at 1.45 Å, 1 Ga at 1.86 Å and 1 Zn at 1.99 Å. Those two atoms are 2.33 Å apart. Of the host's other atoms, these have drawn apart: Ga–O from 1.89 to 2.67 Å.", "In r²SCAN, at some Fermi levels, the atoms of F_i are lower as another defect of charge +1, which isn't counted. There: One F lies 0.48 Å from a 4-fold site of O, with 1 Ga at 1.89 Å, 2 Zn at 2.05 to 2.41 Å and 1 O at 2.33 Å. One O lies 0.90 Å from a 4-fold site of O, with 1 O at 1.45 Å, 1 Ga at 1.86 Å and 1 Zn at 1.99 Å. Those two atoms are 2.33 Å apart. Of the host's other atoms, these have drawn apart: Ga–O from 1.89 to 2.67 Å."]}, "run_times": ["search of many r²SCAN relaxations, four at a time, in the small cell, 9 runs (84 to 85 atoms): 552 to 2,932 s each on 16 vCPUs (AMD EPYC).", "r²SCAN relaxation, in the main cell, 25 runs: 86 to 380 s each on 8 vCPUs (AMD EPYC).", "HSE06 band edges, in the primitive cell (14 atoms): 20 s on 32 vCPUs (AMD EPYC).", "r²SCAN band edges, in the primitive cell, 2 runs (14 atoms): 8 to 75 s each on 32 vCPUs (AMD EPYC).", "HSE06 relaxation, in the main cell, 22 runs: 7 to 31 s each on one H100.", "r²SCAN relaxation, in the large cell: 64 s on 32 vCPUs (AMD EPYC).", "r²SCAN relaxation, in the large cell, 3 runs: 7 to 11 s each on one H100.", "PBE0 relaxation, in the main cell, 4 runs: 7 to 11 s each on one H100.", "PBE0 band edges, in the primitive cell (14 atoms): 19 s on 32 vCPUs (AMD EPYC)."]}